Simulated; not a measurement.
{"formula": "AgCu2VSe4", "space_group": "P-42m", "property": "refractive index and optical absorption", "method": {"name": "r²SCAN by independent particles, moved to HSE06's gap, without excitons, local fields, phonons or spin–orbit coupling", "program": "dft", "known_error": "In our tests on 54 crystals with direct gaps over 1.2 eV, it missed the refractive index measured below the gap by 3% on average, while Abbe numbers were about a quarter too high, and absorption near the edge was often only half the measured."}, "notes": ["The onsets share the error of HSE06's gap. In our tests on nine compounds of Cu with an early transition metal, HSE06 was usually too wide, by 0.3 eV on average, and in two such oxides of Ag it was within 0.25.", "The remaining notes are on the crystal's structure and ground state.", "r²SCAN puts Cu's and Ag's filled d levels too high, so such a compound's gap is typically 0.6 to 1.1 eV too narrow, and can close."], "structure": {"cell": {"a": 5.614, "c": 6.082}, "sites": [["Ag", "1a", 0, 0, 0], ["Cu", "2f", 0.5, 0, 0.5], ["V", "1c", 0, 0, 0.5], ["Se", "4n", 0.2466, 0.2466, 0.2834]], "relaxed_in": "r²SCAN", "starting_structure": "a calculated one, made by putting other elements into a structure from the Materials Project or the Crystallography Open Database and relaxing it with the learned potential PET-OMat"}, "values": {"refractive_index_at_long_wavelengths": 2.74, "electronic_permittivity": 7.51, "refractive_index_at_589_nm": 3.56, "refractive_index_at_589_nm_by_polarisation": {"across c": 3.68, "along c": 3.33}, "birefringence_at_long_wavelengths": 0.125, "birefringence_at_589_nm": 0.349, "abbe_number": null, "onset_of_direct_absorption_at_1_per_μm_eV": 2.09, "onset_above_band_gap_eV": 0.47, "onset_of_direct_absorption_at_10_per_μm_eV": 2.26, "direct_absorption_at_589_nm_per_μm": 1.4, "efficiency_of_an_ideal_solar_cell_0.5_μm_thick_by_direct_absorption_percent": 15.5}, "ground_state": {"method": "r²SCAN", "program": "dft", "energy_above_hull_meV_per_atom": 0, "magnetic_order": "none"}, "notes_on_the_results": {"notes": ["Every transition is moved up by 0.71 eV, which makes the least direct gap 1.94 eV, as in HSE06. The band gap in HSE06 is 1.62 eV, and without phonons nothing is absorbed between the two.", "The transition across r²SCAN's least direct gap, at R, is forbidden or nearly so: its Kane energy 2|p|²/m is under 0.01 eV. The first transition at that point whose mean Kane energy is 1 eV or more lies 1.66 eV higher.", "Some polarisation reaches 1 per μm at 2.08 eV, and at 2.17 eV all of them do, a spread of 0.09 eV. By axis, it is first reached at 2.08 eV across c and 2.17 eV along c.", "Up to 9 eV, the mean ε₂, smoothed, has 6 peaks, of which the lowest in energy and the most prominent are 7.6 at 2.5 eV, 8.6 at 3.0 eV, 8.2 at 3.8 eV and 5.6 at 6.5 eV.", "Light of 589 nm lies above the direct gap, so the index there is the real part of a complex one, which we haven't tested and which can change fast with the wavelength. The mean index doesn't rise from 656 nm to 486, where it is 3.20 and 3.12, so it has no Abbe number.", "Sunlight (AM1.5G) offers 24.8 mA/cm² above the band gap of 1.62 eV, of which a film 500 nm thick on a mirror, with no reflection at its front, absorbs 12.9 by direct transitions. With only the radiative loss of a perfect absorber with that gap, a film's efficiency would be 15.5%. With so indirect a gap a real film also absorbs with a phonon's help, as silicon does, and could be far more efficient."]}, "run_times": {"this_property": ["HSE06 single point with band energies (8 atoms, 5×5×5 k-mesh, bands at 6 k-points): 88 s on 16 vCPUs (AMD EPYC).", "r²SCAN single point with independent-particle optics, 2 runs (8 atoms, 192 k-points): 30 s (1 k-point for the optics, 18 empty bands) and 7.0 min (41 empty bands) on 4 vCPUs (AMD EPYC).", "Together these used 53 vCPU-minutes."]}}